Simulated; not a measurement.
{"formula": "C13H11FeN2O9", "space_group": "P-1", "property": "orbital make-up of the electronic states", "method": {"name": "r²SCAN+rVV10, with Löwdin's projections of the states", "program": "our DFT code", "known_error": "In our tests on 61 crystals, our DFT code and VASP agreed within 0.05 eV on a centre and 1 point on a share nine times in ten, but another choice of orbitals often changes a share by 10 to 60% of itself, and typically moves a centre by 0.1 eV, or by 0.3 for an early metal's d and 0.7 for a metal's p."}, "notes": ["Our DFT code projects the states on free atoms' orbitals, made orthogonal by Löwdin's method, and our own script averages over energy, so counts and shares are approximate.", "A shell's centre is the mean energy of the middle 80% of its filled states, over all its element's atoms, and its marks are the means around their 10% and 90% points. Its count includes its share of the bonds, so a formally empty shell has one too.", "Energies are from the valence-band top, and states are counted down to −12 eV. A shell may have gaps between its marks, so its centre is a mean and needn't be a level. Weight in a distant band can pull a mark far out, and the centre too.", "The shares of the highest filled and the lowest empty state are means over any states that are degenerate with them. Those within 0.3 eV can differ, since a flatter band nearby can outweigh that state.", "The rest of the states lies in shells that aren't named, such as most elements' outer s, or in no orbital, as between the atoms. Most metals' empty p shells aren't projected on, so their neighbours' counts and shares take in part of that weight.", "The remaining notes are on the crystal's structure and ground state.", "Without a U, the gap in r²SCAN+rVV10 of a compound with moments on an open d shell can be several times too narrow.", "r²SCAN+rVV10 can choose the wrong magnetic order, or give one to a crystal that really has none."], "caution": "Some of these results are doubtful; see the notes after them.", "values": {"filled_shells": {"N 2p": {"electrons_per_atom": 3.1, "centre_eV": -5.78, "lower_mark_eV": -10.5, "upper_mark_eV": -1.6}, "H 1s": {"electrons_per_atom": 0.6, "centre_eV": -6.21, "lower_mark_eV": -10.0, "upper_mark_eV": -3.5}, "Fe 3d": {"electrons_per_atom": 5.8, "centre_eV": -3.94, "lower_mark_eV": -6.7, "upper_mark_eV": -0.9}, "C 2p": {"electrons_per_atom": 2.6, "centre_eV": -5.3, "lower_mark_eV": -10.4, "upper_mark_eV": -1.4}, "O 2p": {"electrons_per_atom": 4.8, "centre_eV": -3.42, "lower_mark_eV": -7.7, "upper_mark_eV": -0.9}}, "shares_within_0.3_eV_of_the_valence_band_top_percent": {"O 2p": 60, "Fe 3d": 21, "N 2p": 8, "C 2p": 5, "H 1s": 1, "the rest": 5}, "shares_within_0.3_eV_of_the_conduction_band_bottom_percent": {"Fe 3d": 80, "O 2p": 10, "C 2p": 8, "N 2p": 1, "the rest": 1}, "shares_of_the_highest_filled_state_percent": {"O 2p": 48, "Fe 3d": 23, "N 2p": 14, "C 2p": 8, "H 1s": 1, "the rest": 7}, "shares_of_the_lowest_empty_state_percent": {"Fe 3d": 79, "C 2p": 10, "O 2p": 8, "N 2p": 1, "the rest": 1}}, "structure": {"cell": {"a": 6.525, "b": 7.655, "c": 15.095, "alpha": 101.66, "beta": 95.67, "gamma": 105.09}, "sites": [["N", "2i", -0.0129, 0.4408, 0.1441], ["N", "2i", 0.1895, 0.8355, 0.4639], ["H", "2i", 0.0407, 0.8996, 0.081], ["H", "2i", 0.0318, 0.0639, 0.771], ["H", "2i", 0.1086, 0.2422, 0.28], ["H", "2i", 0.1994, 0.1114, 0.4874], ["H", "2i", 0.2637, 0.2314, 0.8136], ["H", "2i", 0.2418, 0.1658, 0.2079], ["H", "2i", 0.2981, 0.3594, 0.987], ["H", "2i", 0.3562, 0.931, 1.0019], ["H", "2i", 0.4018, 0.1874, 0.6475], ["H", "2i", 0.3954, 0.6134, 0.601], ["H", "2i", 0.503, 0.9331, 0.7057], ["Fe", "2i", 0.0062, 0.6216, 0.2697], ["C", "2i", 0.0318, 0.8018, 0.017], ["C", "2i", 0.1567, 0.3413, 0.0201], ["C", "2i", 0.1577, 0.4624, 0.102], ["C", "2i", 0.1938, 0.6946, 0.8898], ["C", "2i", 0.1837, 0.4991, 0.4319], ["C", "2i", 0.2103, 0.8205, 0.9723], ["C", "2i", 0.2436, 0.6929, 0.4919], ["C", "2i", 0.2471, 0.0094, 0.5183], ["C", "2i", 0.3612, 0.6902, 0.8281], ["C", "2i", 0.3567, 0.7289, 0.5796], ["C", "2i", 0.3589, 0.047, 0.6054], ["C", "2i", 0.3392, 0.6279, 0.1538], ["C", "2i", 0.4147, 0.9053, 0.6374], ["O", "2i", 0.0708, 0.815, 0.3842], ["O", "2i", 0.1154, 0.1982, 0.7787], ["O", "2i", 0.1041, 0.1362, 0.2308], ["O", "2i", 0.1128, 0.4719, 0.3459], ["O", "2i", 0.2092, 0.3751, 0.4683], ["O", "2i", 0.2997, 0.5581, 0.755], ["O", "2i", 0.2997, 0.7151, 0.2287], ["O", "2i", 0.4614, 0.1915, 0.1501], ["O", "2i", 0.4915, 0.3305, 0.878]], "relaxed_in": "r²SCAN+rVV10", "starting_structure": "a measured one from the Crystallography Open Database"}, "ground_state": {"method": "r²SCAN+rVV10", "program": "our DFT code", "energy_above_hull_meV_per_atom": 226, "magnetic_order": "antiferromagnetic", "kind_of_order_is_decided_in_this_method": false}, "notes_on_the_results": {"notes": ["What a shell has below the lowest energy that is counted, as in the 2s bands of N, O and F, is left out, so its count can be short. That limit may run through a band here, so the marks and centres of N 2p and C 2p may depend on it.", "The remaining notes are on the crystal's structure and ground state.", "The magnetic order is undecided, since the lowest states are too close to rank with confidence.", "The gap depends on the order: in r²SCAN+rVV10 and on the same k-points, another state, with a net moment of 5.0 μB per formula unit, has a gap that is 0.06 eV narrower."]}, "run_times": {"this_property": ["Our DFT code, r²SCAN+rVV10 single point with density of states (72 atoms, 48 k-points, 288-point k-mesh for the density of states, spin-polarised): 9.5 min on 16 vCPUs (AMD EPYC)."]}}